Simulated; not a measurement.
{"formula": "FePt3", "space_group": "Pm-3m", "property": "relaxed structure and ground state", "method": {"name": "RPBE", "program": "dft", "in_general": "The crystal is relaxed with density functional theory in a plane-wave PAW code, using RPBE, a GGA functional, with spin. DFT starts from a learned potential's guess (PET-MAD or PET-OMat) where that lies near the starting structure, and from the starting structure too where the guess goes far. A few collinear magnetic orders are tried wherever a moment survives, and the relaxation keeps the starting symmetry unless such an order lowers it. All this is at 0 K, for perfectly ordered crystals, without zero-point energy, spin–orbit coupling, a Hubbard U or long-range dispersion forces."}, "values": {"volume_Å3_per_atom": 15.19, "density_g_per_cm3": 17.52, "formation_energy_eV_per_atom": -0.236, "band_gap_eV": 0.0, "magnetic_order": "antiferromagnetic", "net_spin_moment_μB_per_formula_unit": 0.0, "largest_atomic_spin_moment_μB": 3.38}, "structure": {"cell": {"a": 3.931}, "sites": [["Fe", "1a", 0, 0, 0], ["Pt", "3c", 0, 0.5, 0.5]], "relaxed_in": "RPBE", "starting_structure": "a measured one from the Crystallography Open Database", "before_relaxation": {"space_group": "Pm-3m", "cell": {"a": 3.864}, "sites": [["Fe", "1a", 0, 0, 0], ["Pt", "3c", 0, 0.5, 0.5]]}}, "measured": ["Measured at an unlisted temperature: a = 3.864 Å (The Canadian Mineralogist 13, 117, 1975; COD 9013737). The relaxed volume is 5.3% larger."], "notes_on_the_results": {"notes": ["Relaxed FePt₃: space group Pm-3m, 4 atoms in the primitive cell, 15.19 Å³ per atom, 17.52 g/cm³", "Neighbours: Fe has 12 Pt at 2.78 Å [cuboctahedron]. Pt has 4 Fe at 2.78 Å and 8 Pt at 2.78 Å [cuboctahedron]. The shortest Fe–Fe distance is 3.93 Å.", "Formation energy: −0.236 eV per atom, from ferromagnetic bcc Fe (space group Im-3m) and fcc Pt (space group Fm-3m).", "Magnetism: antiferromagnetic, with no net moment. Spins are opposed in 2/3 of the Fe–Fe pairs at 3.93 Å and in 2/3 at 5.56 Å. The spins form alternating (110) layers, 2.8 Å apart. The moments within atomic spheres, whose radii are about 0.4 of each atom's shortest bond and so grow with it, are Fe ±3.38 μB.", "This is the lowest state found from six collinear starts. On the structure relaxed from parallel spins, rougher runs with fewer k-points give the states these energies in meV per Fe, by the share of Fe–Fe pairs that are opposed: this order (2/3 at 3.94 Å), −58; 1/3 at 3.94 Å, −46; parallel, 0; all at 3.94 Å, +4.2. With each relaxed and with the full k-points, this state lies 61 meV per Fe below parallel spins. The list leaves out the state without moments, which lies at +1325.", "This order strains the crystal by up to 0.3%, which is averaged out in the structure above.", "Band gap (RPBE): none, so it is a metal. The density of states at the Fermi level, averaged over about 0.1 eV, is 0.91 per eV per atom."]}, "run_times": {"this_calculation": ["RPBE single point, 10 runs: from 3 s (4 atoms, 256 k-points, spin-polarised) to 12 s (8 atoms, 784 k-points, spin-polarised) on 4 vCPUs, summing to 63 s.", "RPBE relaxation, 3 runs (spin-polarised): from 13 s (4 atoms, 686 k-points, 5 steps) to 13 s (8 atoms, 300 k-points, 5 steps) on 4 vCPUs, summing to 39 s.", "RPBE single point (4 atoms, 500 k-points, spin-polarised, light settings): 3 s on 4 vCPUs (AMD EPYC).", "RPBE single point with band energies (8 atoms, 784 k-points, bands at 194 k-points, spin-polarised): 40 s on 16 vCPUs (Intel Xeon).", "Together these used 18 vCPU-minutes."]}}